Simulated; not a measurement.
{"formula": "TeSe2", "space_group": "P1", "property": "relaxed structure and formation energy", "method": {"name": "r²SCAN+rVV10", "program": "dft", "known_error": "On crystals of molecules or chains in our tests, it missed measured formation enthalpies by 0.07 eV per atom and volumes by 3% on average. Its competing phases and elements may have used any of our builds. Put on one zero, their energies agreed within 0.13 meV per atom in nine of ten, but about one magnetic run in fifty ended in another state."}, "notes": ["The values with spin–orbit coupling rest on a further run, with no atom moved. All the others leave it out.", "The hull is built from a list of measured and predicted phases of these elements, in the same method. Most of those were relaxed by a learned potential and then loosely by DFT, which in a few left the potential's cell as it was.", "A label such as Te1 counts that element's sites, in the structure's order.", "The formation energy is relative to trigonal Te and trigonal Se.", "Without spin–orbit coupling, a narrow gap in r²SCAN+rVV10 of a compound of Sb, Te, Hg or Tl can be too wide as well as too narrow."], "caution": "Some of these results are doubtful; see the notes after them.", "values": {"formation_energy_eV_per_atom": 0.008, "energy_above_hull_meV_per_atom": 21, "cohesive_energy_eV_per_atom": 2.63, "band_gap_eV": 0.63, "gap_is_direct": false, "least_direct_gap_eV": 0.72, "density_g_per_cm3": 5.43, "volume_Å3_per_atom": 29.11, "magnetic_order": "none", "formation_energy_with_spin_orbit_eV_per_atom": 0.008, "band_gap_with_spin_orbit_eV": 0.54, "least_direct_gap_with_spin_orbit_eV": 0.61, "dimensions_of_bonding": 1, "is_polar": true, "nearest_neighbours_Å": {"Se–Se": 2.41, "Te–Se": 2.59}, "neighbours": {"Te1": "1 Se at 2.62 Å and 1 Te at 2.79 Å (Se–Te–Te 99°)", "Te2": "1 Se at 2.59 Å and 1 Te at 2.79 Å (Se–Te–Te 98°)", "Se1": "2 Te at 2.59 and 2.62 Å (100° apart)", "Se2": "2 Se at 2.41 and 2.43 Å (107° apart)", "Se3": "2 Se at 2.41 and 2.44 Å (108° apart)", "Se4": "2 Se at 2.43 and 2.44 Å (107° apart)"}, "lowest_mixture_of_other_formulas": [{"formula": "TeSe", "space_group": "P1", "share_of_atoms": 0.667, "formation_energy_eV_per_atom": -0.015, "structure_is_from": "the Materials Project"}, {"formula": "Se", "share_of_atoms": 0.333}], "energy_above_that_mixture_meV_per_atom": 18}, "structure": {"cell": {"a": 4.347, "b": 5.297, "c": 7.586, "alpha": 90.43, "beta": 90.72, "gamma": 90.34}, "sites": [["Te", "1a", 0, 0, 0], ["Te", "1a", 0.4134, 0.6482, 0.1375], ["Se", "1a", 0.3912, 0.3296, 0.8771], ["Se", "1a", 0.5907, 0.9794, 0.5094], ["Se", "1a", 0.9226, 0.6515, 0.6199], ["Se", "1a", 0.9254, 0.3112, 0.4011]], "relaxed_in": "r²SCAN+rVV10", "before_relaxation": {"source": "a calculated one from the Alexandria database", "space_group": "P1", "cell": {"a": 4.436, "b": 5.337, "c": 7.703, "alpha": 90.53, "beta": 91.79, "gamma": 90.67}, "sites": [["Te", "1a", 0, 0, 0], ["Te", "1a", 0.4184, 0.6515, 0.138], ["Se", "1a", 0.3886, 0.3292, 0.8791], ["Se", "1a", 0.6005, 0.983, 0.501], ["Se", "1a", 0.9275, 0.6557, 0.6141], ["Se", "1a", 0.9312, 0.3164, 0.3926]]}}, "notes_on_the_results": {"notes": ["DFT reaches this structure both by itself and after a learned potential has taken the relaxation's first steps. No distortion of lower symmetry was looked for, except any that an order of spins or orbitals brings, so the crystal may be unstable against one.", "With a gap as narrow as this crystal's, r²SCAN+rVV10 can put the wrong valley lowest, as it does in Ge.", "The strongest bonds, judged by their lengths, form chains, and the shortest contact between those is Se–Se at 3.29 Å.", "The crystal lies 21 meV per atom above another structure of this formula, one from the Materials Project in space group C2. That structure has a formation energy of −0.014 eV per atom and 28.5 Å³ per atom, and is listed with 3 atoms in its primitive cell. On its own mesh of k-points, that structure's gap is 1.0 eV in r²SCAN+rVV10.", "No moments survive from a start with parallel spins.", "The band gap is indirect, from a point near k = (0.14, −0.5, 0) to a point near k = (0.32, −0.5, 0). At their nearest, the two edges' k-points lie 0.26 Å⁻¹ apart. The least direct gap lies at a point near k = (0.3, 0.49, 0.01). Here k is in the reciprocal axes of the conventional cell."]}, "run_times": {"relaxation_and_ground_state": ["The learned potential PET-MAD, first guess at the structure, which DFT may not use (6 atoms): 13 s on 4 vCPUs (Intel Xeon).", "r²SCAN+rVV10 single point, 3 runs (6 atoms): from 12 s (72 k-points) to 17 s (48 k-points, spin-polarised) on 4 vCPUs (AMD EPYC), summing to 46 s.", "r²SCAN+rVV10 relaxation, 5 runs (6 atoms): from 11 s (48 k-points, 7 steps) to 25 s (224 k-points, 7 steps) on 16 vCPUs (AMD EPYC), summing to 76 s.", "r²SCAN+rVV10 single point with band energies, 3 runs (6 atoms, 120 k-points): from 6 s (bands at 75 k-points) to 12 s (bands at 99 k-points) on 16 vCPUs (AMD EPYC), summing to 29 s.", "r²SCAN+rVV10 single point with band energies (6 atoms, 120 k-points, bands at 15 k-points): 13 s on 4 vCPUs (AMD EPYC).", "r²SCAN+rVV10+SOC single point with band energies (6 atoms, 72 k-points, bands at 14 k-points): 17 s on 16 vCPUs (AMD EPYC).", "r²SCAN+rVV10+SOC single point with band energies (6 atoms, 72 k-points, with a search for the band edges over many further k-points): 2.6 min on 4 vCPUs (Intel Xeon).", "Together these used 48 vCPU-minutes."]}}